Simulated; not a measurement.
{"case": "Te in place of Ge at the interface of GeO₂ on Ge(001)", "method": "The results below are calculated by density functional theory, and not measured. Each follows the name of its functional. The learned potential PET-MAD relaxed 275 starting structures. From its lowest, undistorted sites and displacements of the best, r²SCAN in our DFT code (PAW, 500 eV, Gaussian smearing of 0.1 eV) relaxed 40 to 0.02 eV/Å on a shifted 3×3 k-mesh, and gave the listed sites' values on 5×5. The slab has a dipole correction. Its two ends are held, at the distance that PET-MAD's relaxation or else the clean cell gave, unless r²SCAN's stress across it was over 0.3 GPa and so reset that. HSE06, also in our DFT code, ran on the whole cell at r²SCAN's structures. Its value is its difference from r²SCAN on 2×2, added to r²SCAN's. Taking that on 2×2 with another shift instead moves the energies and shifts that are given by up to 0.07 eV. For the lower density, each region's lowest site, and any undistorted rival of a distorted one, were relaxed again by r²SCAN in a wider cell, with spin where they had it and values on 3×3. So were other listed sites of the main sites' sort, lowest first, for as long as the small cell put one over 0.1 eV under the wider cell's lowest so far, but for any that our test marks as bonding across the cell. The meshes leave a change of under about 0.03 eV between the densities unresolved. A site has spin only where a moment is given. Nothing has spin–orbit coupling.", "check_against_measurements": "This method failed its check against measurements: at Si/SiO₂, r²SCAN missed six segregation energies from silicon's interior by 0.46 eV (root mean square), binding all five donors and acceptors 0.4 to 0.5 eV too weakly, and HSE06 did no better. Four energies that involve the oxide's interior put the dopant 2.5 to 4.6 eV too high there, and five potential steps missed measured changes in the band offset, mostly at unknown densities of dopant, by 1.06 eV, against 0.64 eV for guessing no change. No measurement tested the offsets themselves, which site is lowest, or any interface but SiO₂ on Si and on SiC.", "numerical_checks": "In 13 cases at insulators, r²SCAN single points in VASP came within 0.06 eV of our DFT code's for one segregation energy each and any shift, and a finer k-mesh moved those by up to 0.03 eV. A longer search found no lower site for that energy, but for a form of Se in Si that only a dense sheet can take.", "limits": "This is one ordered interface at 0 K, with one dopant atom in each cell. It has no steps, dislocations, vacancies, clusters or second phases, which can dominate a real sample, and nothing tests whether so much of the dopant would dissolve.", "interface": "Calculated figures here are r²SCAN's, unless another method is named. The slab has 30 Å of Ge(001), at r²SCAN's lattice constant (a = 5.676 Å), under 17 Å of GeO₂. The oxide is one small network of GeO₄ tetrahedra, of about 3.6 g/cm³ on average, which stands in for the glass but repeats with the cell. The middle of its widest cage is about 2.9 Å from the nearest atom. No bond dangles, and hydrogen closes both outer faces. The cell has four Ge atoms that bond both to O and to the semiconductor, with which they are counted. They lie in one plane, and each has two O neighbours. Two O atoms each bridge two of them. It is from 96 networks that were annealed by switching bonds under a model of springs. Of the denser ones, the learned potential PET-MAD picked and annealed four of low energy, and r²SCAN's energies chose among those. A real interface has many local structures, and this is only one. It was relaxed in r²SCAN with its top free, and its outer atoms at both ends are held from then on. Two dozen coolings of 3 ps with PET-MAD, which began at 700 to 1900 K, all returned to it.", "definitions": "The segregation energy is that of the cell with Te on the lowest site found at the interface, less that with it on the lowest found in one side's interior, both in place of Ge. It is negative where the dopant prefers the interface, which reaches from about 3.6 Å under the boundary to 3.5 Å over it. The boundary is the height at which Ge, below, meets GeO₂. The energies in sites count from that lowest site at the interface. Every cell is neutral and has one dopant, so in an interior too the dopants form a sheet. Its carriers can pass to the other side, 1 to 2 nm away, so that reference isn't a bulk crystal's at a set Fermi level. The shift, or potential step, is the rise that the dopant gives to the bands of GeO₂ against those of Ge, from the electrostatic potential at each side's deep atoms. Te was also tried in place of O or as an interstitial, with DFT only where the potential put that near the lowest. Sites that replace different atoms are compared at the chemical potentials that the crystals Ge and GeO₂ set, which is the oxygen-poor limit, with silica or germania in the quartz form.", "warnings": ["Some of these results are doubtful; see the notes after them."], "dopant_density_in_1e14_per_cm2": 1.55, "segregation_energy_eV": {"from the interior of Ge": {"r2SCAN": -1.58, "HSE06": -1.58}, "from the interior of GeO₂": {"r2SCAN": null, "HSE06": null}}, "potential_step_eV": {"r2SCAN": -0.06, "HSE06": -0.09}, "lowest_site_at_the_interface": {"relaxed_in": "r2SCAN", "place": "the second atomic layer of Ge", "sort": "in place of Ge", "height_over_the_boundary_A": -2.0, "neighbours": "3 Ge at 2.59 to 2.84 Å", "replaces_atom": 5, "moved_off_that_site_A": 0.5, "largest_move_of_another_atom_A": 1.2}, "partition_energy_eV": {"inside GeO₂ less inside Ge": {"r2SCAN": null, "HSE06": null}}, "at_a_lower_density_in_r2SCAN": {"dopant_density_in_1e14_per_cm2": 0.78, "segregation_energy_eV": {"from the interior of Ge": -1.24, "from the interior of GeO₂": null}, "potential_step_eV": 0.01, "neighbours_at_the_interface": "3 Ge at 2.66 to 2.69 Å"}, "sites": [{"relaxed_in": "r2SCAN", "place": "the interior of Ge", "sort": "in place of Ge", "height_over_the_boundary_A": -13.3, "neighbours": "4 Ge at 2.77 to 2.78 Å", "replaces_atom": 37, "counts_as_the_interface": false, "energy_eV": {"r2SCAN": 1.58, "HSE06": 1.58}}, {"relaxed_in": "r2SCAN", "place": "the sixth atomic layer of Ge", "sort": "in place of Ge", "height_over_the_boundary_A": -7.6, "neighbours": "4 Ge at 2.76 to 2.79 Å", "replaces_atom": 21, "counts_as_the_interface": false, "energy_eV": {"r2SCAN": 1.6}, "raises_the_upper_ends_levels_against_the_lowers_by_eV": {"r2SCAN": -0.2}}, {"relaxed_in": "r2SCAN", "place": "the third atomic layer of Ge", "sort": "in place of Ge", "height_over_the_boundary_A": -3.4, "neighbours": "2 Ge at 2.60 to 2.62 Å", "replaces_atom": 10, "an_atom_beside_it_bonds_to_one_beside_its_copy_in_the_next_cell": true, "largest_move_of_another_atom_A": 1.2, "counts_as_the_interface": true, "energy_eV": {"r2SCAN": 0.83}, "potential_step_eV": {"r2SCAN": null}}, {"relaxed_in": "r2SCAN", "place": "the second atomic layer of Ge", "sort": "in place of Ge", "height_over_the_boundary_A": -2.0, "neighbours": "3 Ge at 2.59 to 2.84 Å", "replaces_atom": 5, "moved_off_that_site_A": 0.5, "largest_move_of_another_atom_A": 1.2, "counts_as_the_interface": true, "energy_eV": {"r2SCAN": 0.0, "HSE06": 0.0}, "potential_step_eV": {"r2SCAN": -0.06, "HSE06": -0.09}}, {"relaxed_in": "r2SCAN", "place": "the second atomic layer of Ge", "sort": "in place of Ge", "height_over_the_boundary_A": -1.8, "neighbours": "3 Ge at 2.66 to 2.79 Å", "replaces_atom": 6, "largest_move_of_another_atom_A": 1.9, "counts_as_the_interface": true, "energy_eV": {"r2SCAN": 0.23}, "potential_step_eV": {"r2SCAN": -0.29}}, {"relaxed_in": "r2SCAN", "place": "the second atomic layer of Ge", "sort": "in place of Ge", "height_over_the_boundary_A": -1.8, "neighbours": "3 Ge at 2.65 to 2.74 Å", "replaces_atom": 7, "moved_off_that_site_A": 0.4, "largest_move_of_another_atom_A": 1.5, "counts_as_the_interface": true, "energy_eV": {"r2SCAN": 0.19}, "potential_step_eV": {"r2SCAN": 0.02}}, {"relaxed_in": "r2SCAN", "place": "the second atomic layer of Ge", "sort": "in place of Ge", "height_over_the_boundary_A": -1.8, "neighbours": "4 Ge at 2.67 to 3.03 Å", "replaces_atom": 8, "largest_move_of_another_atom_A": 1.6, "counts_as_the_interface": true, "energy_eV": {"r2SCAN": 0.44}, "potential_step_eV": {"r2SCAN": -0.14}}, {"relaxed_in": "r2SCAN", "place": "the first atomic layer of Ge", "sort": "in place of Ge", "height_over_the_boundary_A": -0.1, "neighbours": "2 O at 1.93 to 2.05 Å and 2 Ge at 2.69 to 2.77 Å", "replaces_atom": 4, "moved_off_that_site_A": 0.5, "largest_move_of_another_atom_A": 1.4, "counts_as_the_interface": true, "energy_eV": {"r2SCAN": 1.41}, "potential_step_eV": {"r2SCAN": 0.05}}, {"relaxed_in": "r2SCAN", "place": "the interface", "sort": "in place of O", "height_over_the_boundary_A": 3.0, "neighbours": "2 Ge at 2.50 to 2.52 Å", "replaces_atom": 159, "moved_off_that_site_A": 1.0, "largest_move_of_another_atom_A": 1.2, "counts_as_the_interface": true, "energy_eV": {"r2SCAN": 0.03}, "potential_step_eV": {"r2SCAN": -0.08}}, {"relaxed_in": "r2SCAN", "place": "the interior of GeO₂", "sort": "in place of Ge", "height_over_the_boundary_A": 6.7, "neighbours": "4 O at 1.88 to 2.13 Å", "replaces_atom": 107, "moved_off_that_site_A": 0.5, "largest_move_of_another_atom_A": 1.1, "counts_as_the_interface": false, "energy_eV": {"r2SCAN": 2.42}, "raises_the_upper_ends_levels_against_the_lowers_by_eV": {"r2SCAN": 0.56}}, {"relaxed_in": "r2SCAN", "place": "the interior of GeO₂", "sort": "in place of Ge", "height_over_the_boundary_A": 7.2, "neighbours": "4 O at 1.89 to 2.04 Å", "replaces_atom": 99, "moved_off_that_site_A": 0.5, "largest_move_of_another_atom_A": 0.9, "counts_as_the_interface": false, "energy_eV": {"r2SCAN": 2.35, "HSE06": 2.5}, "raises_the_upper_ends_levels_against_the_lowers_by_eV": {"r2SCAN": -0.38}}, {"relaxed_in": "r2SCAN", "place": "the interior of GeO₂", "sort": "in place of O", "height_over_the_boundary_A": 7.4, "neighbours": "2 Ge at 2.50 to 2.51 Å", "replaces_atom": 130, "moved_off_that_site_A": 1.0, "counts_as_the_interface": false, "energy_eV": {"r2SCAN": -0.16}, "raises_the_upper_ends_levels_against_the_lowers_by_eV": {"r2SCAN": 0.34}}, {"relaxed_in": "r2SCAN", "place": "the interior of GeO₂", "sort": "in place of O", "height_over_the_boundary_A": 8.9, "neighbours": "2 Ge at 2.51 to 2.55 Å", "replaces_atom": 138, "moved_off_that_site_A": 1.2, "counts_as_the_interface": false, "energy_eV": {"r2SCAN": -0.2}, "raises_the_upper_ends_levels_against_the_lowers_by_eV": {"r2SCAN": -0.25}}], "change_in_an_electrons_potential_energy": {"about": "In r²SCAN, with the dopant on that lowest site: the median over the other atoms in slices of 4 Å, against the deep atoms of Ge.", "height_over_the_boundary_A": [-30, -26, -22, -18, -14, -10, -6, -2, 2, 6, 10, 14, 16], "eV": [0.0, 0.0, 0.0, 0.0, 0.0, 0.0, 0.0, 0.02, -0.05, -0.05, -0.06, -0.06, -0.06]}, "why_null": ["For r²SCAN's segregation energy from GeO₂, HSE06's segregation energy from GeO₂, r²SCAN's partition energy, HSE06's partition energy and the lower density's energy from GeO₂: such values for the interior of SiO₂ missed measurements by 2.5 eV or more, so the calculated energies in the oxide are given only in sites.", "For a shift in sites: a site's form may exist only in a dense sheet, and no wider cell bore it out."], "structures": {"about": "Cartesian positions in Å, both relaxed in r²SCAN. The doped one has the lowest site at the interface, and began from PET-MAD's relaxed structure. Atoms count from 1.", "cell": [[8.0271, 0.0, 0.0], [0.0, 8.0271, 0.0], [0.0, 0.0, 61.9253]], "boundary_z": 37.73, "held_atoms": [81, 82, 83, 84, 85, 86, 87, 88, 89, 90, 91, 92, 93, 94, 95, 96, 104, 108, 113, 118, 119, 120, 121, 123, 129, 133, 139, 144], "clean": ["Ge 3.876 1.667 37.142", "Ge 4.126 6.406 37.097", "Ge 8.001 2.285 37.131", "Ge 0.034 5.613 37.296", "Ge 5.948 2.057 35.851", "Ge 6.129 6.059 35.801", "Ge 1.938 1.941 35.719", "Ge 2.028 5.996 35.889", "Ge 5.991 4.042 34.399", "Ge 6.077 0.048 34.403", "Ge 1.945 7.948 34.366", "Ge 2.034 4.014 34.407", "Ge 4.010 4.025 32.954", "Ge 4.020 8.002 33.017", "Ge 8.015 0.002 32.912", "Ge 0.000 4.018 33.002", "Ge 4.016 1.987 31.580", "Ge 4.012 6.030 31.547", "Ge 0.015 2.031 31.545", "Ge 8.003 6.001 31.542", "Ge 6.019 2.004 30.143", "Ge 6.008 6.009 30.115", "Ge 2.022 2.011 30.133", "Ge 1.997 6.024 30.135", "Ge 6.009 4.001 28.705", "Ge 6.021 8.028 28.713", "Ge 2.003 0.003 28.713", "Ge 2.014 4.017 28.712", "Ge 4.010 4.012 27.280", "Ge 4.012 0.000 27.293", "Ge -0.001 0.002 27.289", "Ge 0.000 4.008 27.296", "Ge 4.009 2.003 25.865", "Ge 4.014 6.023 25.867", "Ge -0.001 2.007 25.868", "Ge -0.001 6.017 25.874", "Ge 6.018 2.006 24.447", "Ge 6.022 6.020 24.448", "Ge 2.004 2.004 24.444", "Ge 2.005 6.019 24.449", "Ge 6.019 4.013 23.027", "Ge 6.021 8.027 23.026", "Ge 2.004 8.024 23.025", "Ge 2.006 4.013 23.026", "Ge 4.013 4.013 21.605", "Ge 4.013 8.025 21.606", "Ge -0.001 8.026 21.603", "Ge -0.001 4.013 21.605", "Ge 4.013 2.006 20.185", "Ge 4.013 6.020 20.183", "Ge -0.001 2.007 20.183", "Ge 8.026 6.019 20.183", "Ge 6.019 2.006 18.763", "Ge 6.019 6.019 18.762", "Ge 2.006 2.006 18.763", "Ge 2.006 6.020 18.762", "Ge 6.019 4.013 17.341", "Ge 6.020 8.027 17.341", "Ge 2.006 8.027 17.341", "Ge 2.006 4.013 17.341", "Ge 4.013 4.013 15.920", "Ge 4.013 8.027 15.920", "Ge -0.001 8.027 15.920", "Ge -0.001 4.013 15.921", "Ge 4.013 2.006 14.499", "Ge 4.013 6.020 14.500", "Ge 0.000 2.006 14.500", "Ge 0.000 6.020 14.500", "Ge 6.020 2.007 13.079", "Ge 6.020 6.020 13.079", "Ge 2.006 2.006 13.079", "Ge 2.006 6.020 13.079", "Ge 6.020 4.013 11.660", "Ge 6.020 8.027 11.660", "Ge 2.006 8.027 11.660", "Ge 2.006 4.013 11.660", "Ge 4.013 4.014 10.243", "Ge 4.013 8.027 10.243", "Ge 0.000 8.027 10.243", "Ge 0.000 4.014 10.243", "Ge 4.014 2.007 8.832", "Ge 4.014 6.020 8.832", "Ge 0.000 2.007 8.832", "Ge 0.000 6.020 8.832", "Ge 6.020 2.007 7.413", "Ge 6.020 6.020 7.413", "Ge 2.007 2.007 7.413", "Ge 2.007 6.020 7.413", "H 6.020 0.818 6.450", "H 6.020 3.196 6.450", "H 6.020 7.209 6.450", "H 6.020 4.831 6.450", "H 2.007 3.196 6.450", "H 2.007 0.818 6.450", "H 2.007 4.831 6.450", "H 2.007 7.209 6.450", "Ge 7.609 3.273 45.441", "Ge 7.651 6.849 49.259", "Ge 2.911 5.991 44.554", "Ge 0.466 4.006 48.285", "Ge 5.401 6.855 42.627", "Ge 3.297 4.952 49.838", "Ge 0.066 1.557 40.269", "Ge 3.054 3.064 53.913", "Ge 3.123 2.683 40.228", "Ge 0.782 6.549 40.362", "Ge 4.555 3.176 44.752", "Ge 0.367 4.806 53.987", "Ge 4.250 2.291 51.121", "Ge 4.688 7.816 49.187", "Ge 3.561 0.571 46.463", "Ge 5.453 1.869 42.007", "Ge 6.067 2.461 53.647", "Ge 3.937 5.746 40.140", "Ge 0.491 1.130 47.338", "Ge 0.096 5.277 43.200", "Ge 1.565 6.677 51.797", "H 2.090 7.804 52.651", "H 7.842 5.519 55.205", "H 6.179 1.213 54.505", "H 2.640 1.928 54.836", "O 0.214 0.012 41.078", "O 2.084 4.485 54.239", "O 0.081 3.915 37.808", "O 5.901 0.467 42.928", "O 3.892 6.291 48.899", "O 3.800 0.832 50.270", "O 2.076 4.175 48.887", "O 4.747 3.518 54.183", "O 7.968 1.583 45.735", "O 0.983 7.268 50.255", "O 1.238 6.215 44.125", "O 2.914 2.523 52.240", "O 0.085 3.632 43.806", "O 3.264 4.327 44.952", "O 0.445 5.264 41.492", "O 4.891 0.520 47.606", "O 5.910 3.576 45.775", "O 7.617 3.261 53.725", "O 7.942 7.558 47.687", "O 6.222 7.536 49.966", "O 5.136 3.178 43.106", "O 3.247 6.970 45.942", "O 0.230 5.807 52.554", "O 3.607 4.218 40.905", "O 7.422 5.123 49.091", "O 5.304 6.522 40.910", "O 7.964 2.341 48.502", "O 3.911 1.587 45.096", "O 7.930 6.376 38.868", "O 4.044 0.023 37.779", "O 3.775 6.534 43.144", "O 2.827 5.510 51.426", "O 2.232 1.192 47.402", "O 4.482 3.691 50.098", "O 4.445 5.407 38.508", "O 6.523 5.891 43.533", "O 0.478 4.294 46.552", "O 6.700 2.394 40.900", "O 3.469 2.679 38.524", "O 1.435 2.569 40.591", "O 7.966 1.238 38.552", "O 2.489 6.723 40.036", "O 4.019 1.459 41.088", "O 5.752 2.023 51.978"], "doped": ["Ge 4.510 1.713 37.696", "Ge 4.228 6.316 37.132", "Ge 9.098 2.508 37.745", "Ge 0.129 5.598 37.210", "Te 6.538 1.830 35.710", "Ge 6.203 5.933 35.766", "Ge 2.593 1.957 35.892", "Ge 2.161 5.986 35.862", "Ge 6.159 3.994 34.248", "Ge 6.148 -0.218 34.165", "Ge 2.068 8.017 34.471", "Ge 2.177 3.936 34.464", "Ge 4.091 3.945 32.919", "Ge 4.029 7.931 32.940", "Ge 8.208 -0.089 32.872", "Ge 0.206 3.956 32.943", "Ge 4.118 1.922 31.517", "Ge 4.122 5.947 31.488", "Ge 0.139 1.951 31.507", "Ge 8.212 5.932 31.471", "Ge 6.138 1.945 30.101", "Ge 6.157 5.958 30.096", "Ge 2.129 1.939 30.066", "Ge 2.150 5.935 30.023", "Ge 6.125 3.951 28.667", "Ge 6.138 7.967 28.668", "Ge 2.124 -0.063 28.638", "Ge 2.126 3.930 28.621", "Ge 4.133 3.949 27.215", "Ge 4.134 -0.055 27.228", "Ge 0.105 -0.058 27.229", "Ge 0.097 3.949 27.229", "Ge 4.122 1.946 25.795", "Ge 4.116 5.966 25.804", "Ge 0.092 1.948 25.801", "Ge 0.092 5.962 25.807", "Ge 6.117 1.953 24.368", "Ge 6.115 5.970 24.376", "Ge 2.101 1.956 24.383", "Ge 2.099 5.970 24.386", "Ge 6.104 3.966 22.952", "Ge 6.104 7.976 22.949", "Ge 2.088 7.978 22.959", "Ge 2.090 3.966 22.959", "Ge 4.091 3.972 21.532", "Ge 4.090 7.984 21.532", "Ge 0.081 7.984 21.529", "Ge 0.081 3.973 21.532", "Ge 4.079 1.967 20.109", "Ge 4.079 5.980 20.108", "Ge 0.068 1.968 20.108", "Ge 8.096 5.980 20.106", "Ge 6.083 1.974 18.686", "Ge 6.083 5.988 18.685", "Ge 2.070 1.974 18.684", "Ge 2.070 5.987 18.682", "Ge 6.071 3.983 17.262", "Ge 6.072 7.997 17.262", "Ge 2.058 7.997 17.260", "Ge 2.058 3.983 17.260", "Ge 4.061 3.990 15.837", "Ge 4.061 8.004 15.838", "Ge 0.047 8.004 15.838", "Ge 0.047 3.990 15.838", "Ge 4.049 1.986 14.415", "Ge 4.049 6.000 14.415", "Ge 0.035 1.986 14.415", "Ge 0.035 6.000 14.415", "Ge 6.052 1.993 12.992", "Ge 6.052 6.007 12.992", "Ge 2.038 1.993 12.993", "Ge 2.038 6.007 12.993", "Ge 6.040 4.002 11.571", "Ge 6.040 8.016 11.571", "Ge 2.026 8.016 11.571", "Ge 2.026 4.002 11.571", "Ge 4.029 4.011 10.152", "Ge 4.029 8.025 10.151", "Ge 0.016 8.025 10.151", "Ge 0.016 4.011 10.152", "Ge 4.014 2.007 8.738", "Ge 4.014 6.020 8.738", "Ge 0.000 2.007 8.738", "Ge 0.000 6.020 8.738", "Ge 6.020 2.007 7.319", "Ge 6.020 6.020 7.319", "Ge 2.007 2.007 7.319", "Ge 2.007 6.020 7.319", "H 6.020 0.818 6.356", "H 6.020 3.196 6.356", "H 6.020 7.209 6.356", "H 6.020 4.831 6.356", "H 2.007 3.196 6.356", "H 2.007 0.818 6.356", "H 2.007 4.831 6.356", "H 2.007 7.209 6.356", "Ge 7.480 3.349 45.431", "Ge 7.620 6.916 49.258", "Ge 2.772 6.062 44.542", "Ge 0.404 4.072 48.266", "Ge 5.265 6.958 42.585", "Ge 3.263 4.962 49.800", "Ge -0.063 1.555 40.530", "Ge 3.054 3.064 53.913", "Ge 2.653 2.956 40.539", "Ge 0.619 6.570 40.307", "Ge 4.410 3.252 44.743", "Ge 0.367 4.806 53.987", "Ge 4.239 2.302 51.110", "Ge 4.643 7.844 49.156", "Ge 3.448 0.636 46.452", "Ge 5.212 1.993 41.942", "Ge 6.067 2.461 53.647", "Ge 3.738 5.853 40.147", "Ge 0.408 1.211 47.329", "Ge -0.025 5.321 43.128", "Ge 1.548 6.692 51.787", "H 2.090 7.804 52.651", "H 7.842 5.519 55.205", "H 6.179 1.213 54.505", "H 2.640 1.928 54.836", "O -0.109 -0.092 41.124", "O 2.084 4.485 54.239", "O -0.063 3.859 37.513", "O 5.657 0.599 42.876", "O 3.881 6.301 48.876", "O 3.764 0.850 50.256", "O 2.034 4.232 48.820", "O 4.747 3.518 54.183", "O 7.853 1.662 45.736", "O 0.943 7.326 50.270", "O 1.115 6.263 44.048", "O 2.914 2.523 52.240", "O -0.083 3.698 43.785", "O 3.126 4.405 44.975", "O 0.346 5.239 41.416", "O 4.800 0.546 47.568", "O 5.779 3.651 45.746", "O 7.617 3.261 53.725", "O 7.904 7.624 47.683", "O 6.182 7.611 49.938", "O 4.910 3.281 43.070", "O 3.038 7.053 45.940", "O 0.230 5.807 52.554", "O 3.287 4.469 41.122", "O 7.388 5.191 49.104", "O 5.116 6.648 40.868", "O 7.882 2.416 48.498", "O 3.796 1.652 45.084", "O 7.839 6.332 38.784", "O 4.315 -0.080 37.791", "O 3.666 6.634 43.169", "O 2.793 5.517 51.387", "O 2.148 1.307 47.395", "O 4.438 3.691 50.063", "O 4.291 5.303 38.582", "O 6.424 6.000 43.441", "O 0.355 4.373 46.536", "O 6.512 2.439 40.873", "O 2.322 3.189 38.843", "O 1.215 2.415 41.348", "O 8.194 1.395 38.795", "O 2.316 6.873 39.981", "O 3.844 1.718 40.885", "O 5.743 2.045 51.969"]}, "notes_on_the_results": {"warnings": ["At the interface, the listed site with Te in place of Ge and an r²SCAN energy of +0.19 eV is lower in energy than the main one in the wider cell, and the lower density's values take it. In r²SCAN the main site lies 0.9 eV higher there than in the small cell, so its low energy may be only the dense sheet's.", "A form of the main sites' sort that r²SCAN puts up to 0.5 eV lower was set aside, in which an atom beside Te bonds to one beside its copy in the next cell.", "In r²SCAN the segregation energy from Ge changes by +0.34 eV at the lower density, so the main value isn't a lone dopant's."]}, "run_times": ["r²SCAN relaxation in our DFT code, 64 runs (165 to 166 atoms): 311 to 1,714 s each on 16 vCPUs (AMD EPYC).", "search of the dopant's sites with the learned potential PET-MAD (165 atoms): 730 s on 16 vCPUs (AMD EPYC).", "r²SCAN single point in our DFT code, 24 runs (2 to 165 atoms): 6 to 670 s each on 16 vCPUs (AMD EPYC).", "r²SCAN single point in our DFT code, 6 runs (165 to 330 atoms): 326 to 798 s each on 32 vCPUs (AMD EPYC).", "HSE06 single point in our DFT code, 8 runs (165 atoms): 146 to 197 s each on 32 vCPUs (AMD EPYC).", "r²SCAN relaxation in our DFT code, 4 runs (330 atoms): 408 to 1,839 s each on 32 vCPUs (AMD EPYC).", "r²SCAN relaxation in our DFT code, 2 runs (330 atoms): 1,264 to 1,789 s each on 60 vCPUs (Intel Xeon).", "r²SCAN single point in our DFT code, 2 runs (330 atoms): 330 to 333 s each on 60 vCPUs (Intel Xeon).", "r²SCAN band edges of a bulk crystal in our DFT code, 2 runs (2 atoms): 4 to 6 s each on 16 vCPUs (AMD EPYC).", "HSE06 band edges of a bulk crystal in our DFT code (2 atoms): 6 s on 16 vCPUs (AMD EPYC)."]}